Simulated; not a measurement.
{"guest": "Cl", "face": "Ni(111)", "about": "Cl in place of Ni, from the face inwards. That bears on whether it gathers at the face of a growing film of Ni, or is buried in it.", "method": "Plane-wave PAW DFT in VASP 6.6.1, with its usual datasets at 450 eV. rev-vdW-DF2 made the structures, from the proposals of the learned potential PET-MAD. RPBE, BEEF-vdW and r²SCAN+rVV10 are single points on those, with all lengths scaled to each one's own lattice. The face is an ideal one, in a small cell with no other defect, and energies are electronic unless they say otherwise. The slab is Ni54, 10.1 Å thick with its lowest 18 atoms held, in a cell of 0.48 nm² by 23.6 Å. Its k-mesh is 3×3 for structures and 5×5 for energies, which are extrapolated from a Gaussian smearing of 0.2 eV, and have a dipole correction. The slab is a ferromagnet in every run, and rev-vdW-DF2's nonlocal term has its form for spin. Against rev-vdW-DF2's, lengths are +1.8% in RPBE, +1.2% in BEEF-vdW, -0.6% in r²SCAN+rVV10. The guest is counted from HCl less ½ H2, in the gas, and the atom that it replaces from ferromagnetic solid Ni.", "search": "One Ni atom was replaced in each of 3 of its planes. At each site, PET-MAD relaxed 32 starts up to 1.5 Å off the site, and DFT the lowest one or two that stayed within 2.4 Å of it and left the other atoms on theirs. Any structure in which whole planes of the film had slid was set aside, even if lower, since these values are for the unfaulted film. The guest may be lower between the atoms, on top of the face, or where a neighbour has filled the site, none of which is sought here, and nor is any barrier.", "known_errors": ["Our check against measurements, mostly quoted ones, had only lone atoms in pure metals, with no halogen and only two on a lattice site. It added the interstitials' zero-point energies. For the deepest H's energy against the enthalpy of solution in the bulk, in 14 cases (H), rev-vdW-DF2 was off by a mean 0.11 eV (24% of their mean size), and by 21% in the changes between them, which met our mark. The first figure is 42% in RPBE, 52% in BEEF-vdW and 23% in r²SCAN+rVV10. For the face's state against the deepest, beside the enthalpy of segregation, in 15 cases (C, S, Si and H), rev-vdW-DF2 was off by a mean 0.29 eV (23% of their mean size), and by 56% in the changes between them, which missed our mark. The first figure is 25% in RPBE, 25% in BEEF-vdW and 30% in r²SCAN+rVV10. Those on a lattice site were off by 0.70 eV (50%) and 0.75 eV (79%), against measurements that we had marked beforehand as weak.", "In random samples, the differences between a case's states and tops moved by a mean 0.01 eV (1% of their mean size) and at most 0.10 eV, in 174 cases, with two more k-points each way in rev-vdW-DF2. Lone atoms' formation energies then moved by a mean 0.01 eV (1% of their mean size) and at most 0.14 eV, in 171 cases. The Bader charges' grid wasn't tested.", "Our DFT code, a second code with its own datasets, differed on the energies between states and tops by a mean 0.02 eV (1% of their mean size) and at most 0.14 eV, in 122 cases, and in r²SCAN+rVV10 by a mean 0.02 eV (1% of their mean size) and at most 0.15 eV, in 122 cases. It didn't repeat the formation energies.", "On lattice sites, a larger slab moved those differences in rev-vdW-DF2 by a mean 0.11 eV (13% of their mean size) and at most 0.53 eV, in 18 cases, and the formation energies by a mean 0.09 eV (5% of their mean size) and at most 0.59 eV, in 20 cases.", "Between the atoms, a larger slab moved those differences in rev-vdW-DF2 by a mean 0.08 eV (4% of their mean size) and at most 0.37 eV, in 9 cases, and the formation energies by a mean 0.05 eV (4% of their mean size) and at most 0.20 eV, in 9 cases.", "With three times the starts, on the same potential, 1 of 119 states and 1 of 15 tops were new or over 0.05 eV lower."], "sites": [{"site_under_the_outermost_atoms_Å": 0.0, "the_guest_lies": "beside or over the vacancy, rather than in it", "formation_energy_eV": {"rev-vdW-DF2": -0.41, "RPBE": -0.03, "BEEF-vdW": -0.33, "r²SCAN+rVV10": -0.47, "range": "0.44 eV, 142% of their mean size", "signs": "too near zero to tell"}, "energy_over_that_at_4.0_Å_eV": {"rev-vdW-DF2": -3.31, "RPBE": -3.52, "BEEF-vdW": -3.47, "r²SCAN+rVV10": -3.68, "range": "0.37 eV, 11% of their mean size", "signs": "agree"}, "in_rev-vdW-DF2": {"move_off_the_site_Å": 2.27, "height_over_the_clean_face's_outermost_atoms_Å": 1.72, "nearest_neighbours_Å": {"Ni": [2.2, 2.2]}, "bader_charge_e": -0.45, "largest_move_of_a_film_atom_Å": 0.06, "change_of_the_cell's_moment_μB": -0.5, "it_and_its_neighbours_Å": "Cl 0.00 0.00 1.72; Ni -0.07 -1.43 0.04; Ni 1.21 0.78 0.04"}}, {"site_under_the_outermost_atoms_Å": 2.0, "the_guest_lies": "in the site", "formation_energy_eV": {"rev-vdW-DF2": 2.88, "RPBE": 3.46, "BEEF-vdW": 3.12, "r²SCAN+rVV10": 3.16, "range": "0.58 eV, 18% of their mean size", "signs": "agree"}, "energy_over_that_at_4.0_Å_eV": {"rev-vdW-DF2": -0.01, "RPBE": -0.02, "BEEF-vdW": -0.02, "r²SCAN+rVV10": -0.05, "range": "0.04 eV, of values near zero", "signs": "too near zero to tell"}, "in_rev-vdW-DF2": {"move_off_the_site_Å": 0.33, "height_over_the_clean_face's_outermost_atoms_Å": -2.29, "nearest_neighbours_Å": {"Ni": [2.26, 2.27, 2.38, 2.38, 2.4, 2.52, 2.55, 2.66, 2.67, 2.75]}, "bader_charge_e": -0.48, "largest_move_of_a_film_atom_Å": 0.15, "change_of_the_cell's_moment_μB": -0.9, "it_and_its_neighbours_Å": "Cl 0.00 0.00 -2.29; Ni 1.14 0.81 -4.06; Ni -0.14 -1.41 -4.05; Ni -1.41 0.80 -4.02; Ni 2.36 0.07 -1.93; Ni 1.11 -2.10 -1.93; Ni 1.09 2.24 -1.93; Ni -1.41 -2.09 -1.93; Ni -1.40 2.23 -1.93; Ni -2.65 0.07 -1.93; Ni 1.11 -0.65 0.15"}}, {"site_under_the_outermost_atoms_Å": 4.0, "the_guest_lies": "in the site", "formation_energy_eV": {"rev-vdW-DF2": 2.9, "RPBE": 3.48, "BEEF-vdW": 3.14, "r²SCAN+rVV10": 3.21, "range": "0.58 eV, 18% of their mean size", "signs": "agree"}, "in_rev-vdW-DF2": {"move_off_the_site_Å": 0.36, "height_over_the_clean_face's_outermost_atoms_Å": -3.81, "nearest_neighbours_Å": {"Ni": [2.28, 2.3, 2.35, 2.38, 2.49, 2.52, 2.56, 2.6, 2.74, 2.75, 2.76, 2.77]}, "bader_charge_e": -0.48, "largest_move_of_a_film_atom_Å": 0.14, "change_of_the_cell's_moment_μB": -0.9, "it_and_its_neighbours_Å": "Cl 0.00 0.00 -3.81; Ni 1.24 -1.91 -3.97; Ni -1.30 -1.90 -3.97; Ni 1.24 -0.45 -1.86; Ni -1.30 -0.44 -1.87; Ni 2.47 0.30 -3.99; Ni -0.03 -1.15 -6.06; Ni -2.54 0.30 -3.99; Ni -0.03 1.75 -1.89; Ni 1.21 2.45 -3.98; Ni 1.22 1.02 -6.05; Ni -1.27 2.44 -3.98; Ni -1.28 1.02 -6.05"}}], "doubts": ["Some of these results are doubtful; see the notes after them."], "notes_on_the_results": {"doubts": ["The state at 0.0 Å isn't the lowest that was found. A structure with the guest over 2.4 Å from the site lies 0.06 eV lower, in rev-vdW-DF2 on the structures' mesh, and such structures weren't sought for themselves."]}, "run_times": ["rev-vdW-DF2 single points on a crystal at several volumes in VASP (1 atoms): 356 s on 16 vCPUs (AMD EPYC).", "RPBE single points on a crystal at several volumes in VASP (1 atoms): 41 s on 16 vCPUs (AMD EPYC).", "BEEF-vdW single points on a crystal at several volumes in VASP (1 atoms): 380 s on 16 vCPUs (AMD EPYC).", "r²SCAN+rVV10 single points on a crystal at several volumes in VASP (1 atoms): 106 s on 16 vCPUs (AMD EPYC).", "a search with the learned potential PET-MAD, 4 runs (54 atoms): 56 to 93 s each on 16 vCPUs (AMD EPYC).", "rev-vdW-DF2 relaxation of a slab in VASP, with the learned potential PET-MAD choosing the steps, 7 runs (54 atoms): 1,599 to 3,924 s each on 16 vCPUs (AMD EPYC, Intel Xeon).", "rev-vdW-DF2 single point on a slab in VASP, with Bader's charges by critic2, 4 runs (54 atoms): 1,630 to 4,289 s each on 16 vCPUs (AMD EPYC).", "RPBE, BEEF-vdW and r²SCAN+rVV10 single points on a slab in VASP, 4 runs (54 atoms): 12,342 to 15,505 s each on 16 vCPUs (AMD EPYC).", "rev-vdW-DF2 relaxation of a molecule, and its single points in four functionals, in VASP, 2 runs (2 atoms): 132 to 182 s each on 16 vCPUs (AMD EPYC)."]}